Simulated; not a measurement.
{"formula": "Cs2HgMnBr6", "space_group": "Fm-3m", "property": "refractive index and optical absorption", "method": {"name": "r²SCAN+U+rVV10 by independent particles, moved to HSE06's gap, without excitons, local fields, phonons or spin–orbit coupling", "program": "dft", "known_error": "We have no test on magnets, and in our tests on 54 other crystals with direct gaps over 1.2 eV, it missed the refractive index measured below the gap by 3% on average."}, "notes": ["HSE06 can hold up moments and open a false gap in a compound that is really a metal, as many with one d electron or a mixed valence are.", "The onsets share the error of HSE06's gap. We have no test on such magnets, and in our tests on 44 magnetic insulators of 3d metals HSE06 missed the measured gap by 0.7 eV on average.", "The remaining notes are on the crystal's structure and ground state.", "In our tests on five chlorides and bromides, the gap in r²SCAN with a U was up to 1.5 eV too narrow.", "r²SCAN+U+rVV10 can choose the wrong magnetic order, or give one to a crystal that really has none."], "caution": "Some of these results are doubtful; see the notes after them.", "structure": {"cell": {"a": 10.914}, "sites": [["Cs", "8c", 0.25, 0.25, 0.25], ["Hg", "4a", 0, 0, 0], ["Mn", "4b", 0.5, 0.5, 0.5], ["Br", "24e", 0.2556, 0, 0]], "relaxed_in": "r²SCAN+U+rVV10 (U = 1.7 eV on Mn)", "starting_structure": "a calculated one from the Open Quantum Materials Database"}, "values": {"refractive_index_at_long_wavelengths": 2.07, "electronic_permittivity": 4.28, "refractive_index_at_589_nm": 2.36, "abbe_number": null, "onset_of_direct_absorption_at_1_per_μm_eV": 2.11, "onset_above_band_gap_eV": 1.25, "onset_of_direct_absorption_at_10_per_μm_eV": 2.82, "direct_absorption_at_589_nm_per_μm": 0.97, "efficiency_of_an_ideal_solar_cell_0.5_μm_thick_by_direct_absorption_percent": 8.5}, "ground_state": {"method": "r²SCAN+U+rVV10", "program": "dft", "energy_above_hull_meV_per_atom": 24, "magnetic_order": "antiferromagnetic"}, "notes_on_the_results": {"notes": ["Every transition is moved up by 0.52 eV, which makes the least direct gap 0.86 eV, as in HSE06. That is also its band gap.", "The transition across r²SCAN+U+rVV10's least direct gap is forbidden or nearly so: its Kane energy 2|p|²/m is under 0.01 eV. The first transition at that point whose mean Kane energy is 1 eV or more lies 1.24 eV higher.", "Direct absorption that is under 1 per μm, but can still matter in a thick piece, begins at the least direct gap of 0.86 eV.", "The polarisations' onsets lie close together: their spread, from where one reaches 1 per μm to where all do, is 0.03 eV.", "Up to 8 eV, the mean ε₂, smoothed by 0.1 eV, has peaks of 3.2 at 3.2 eV and 3.5 at 5.8 eV.", "Light of 589 nm lies above the direct gap, so the index there is the real part of a complex one, which we haven't tested and which can change fast with the wavelength. The mean index rises by 0.1420 from 656 to 486 nm, for an Abbe number of 9.6, which doesn't count, since the crystal absorbs at or near those wavelengths.", "Sunlight (AM1.5G) offers 52.1 mA/cm² above the band gap of 0.86 eV, of which a film 500 nm thick on a mirror, with no reflection at its front, absorbs 16.9. With only the radiative loss of a perfect absorber with that gap, a film's efficiency would be 8.5%. That is as uncertain as the absorption near the edge.", "The shift exceeds the gap that it corrects, so the strength of the absorption near the edge is uncertain. Where that absorption is strong, the index is uncertain too, even at long wavelengths. In a magnet one shift for all transitions is crude, and those within an ion's own shell, which colour many such crystals, are missing. Its magnetic order, with its orbitals, has less symmetry than the given structure, and so adds to any difference between polarisations. Domains, or warmth, would average that part out. If p, d or f levels of Hg form a band edge, spin–orbit coupling mixes them, which can brighten a weak or forbidden transition, though not one that parity forbids.", "The order of its spins splits polarisations that the given structure makes alike, so the spread of the onsets is unsure, and the birefringence may owe something to that order."]}, "run_times": {"this_property": ["HSE06 single point with band energies, 2 runs (20 atoms, 18 k-points, bands at 1 k-point, spin-polarised): 29 to 40 s each on 32 vCPUs (Intel Xeon).", "PBEsol+U single point, 2 runs (20 atoms, 4 k-points, spin-polarised): 12 to 14 s each on 4 vCPUs (Intel Xeon).", "PBEsol+U search for the lowest filling of the orbitals (20 atoms, 4 k-points, spin-polarised, light settings): 18 s on 4 vCPUs (Intel Xeon).", "r²SCAN+U+rVV10 single point with independent-particle optics (20 atoms, 64 k-points, 217 bands, k·p interpolation between the k-points, spin-polarised): 2.6 min on 16 vCPUs (Intel Xeon).", "r²SCAN+U+rVV10 single point with independent-particle optics (20 atoms, 64 k-points, 1 k-point for the optics, 37 empty bands, spin-polarised): 40 s on 16 vCPUs (Intel Xeon).", "Together these used 92 vCPU-minutes."]}}